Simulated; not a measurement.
{"formula": "AgZn2GaSe4", "space_group": "I-42m", "property": "doping limits", "method": {"name": "r²SCAN supercells of the charged native defects, at one k-point, corrected for their size, and set against HSE06's band edges", "program": "VASP 6.6.1, with our DFT code for the band edges and the permittivity, and pydefect 0.10.1 for the correction", "known_error": "Where two crystals' limits differed by 0.75 eV or more, the one with the lower value had reached the higher measured carrier density in 26 of 26 p-type pairs, mostly against three oxides, and 36 of 47 n-type ones, and in wide gaps the limits can be too hopeful by 0.7 eV or more."}, "notes": ["The limits are from vacancies of Ag, Zn, Ga and Se; interstitial Ag, Zn, Ga and Se; the antisites Se on Ag, Se on Zn, Se on Ga, Ag on Se, Zn on Se, Zn on Ag, Ga on Se, Ga on Ag, Ga on Zn, Ag on Zn, Ag on Ga and Zn on Ga. Net charges are in brackets, with any spin. With its electrons paired, each is taken at its usual charges, or, if it has none, at growing charges of both signs, up to one that is too great for it, and beyond 4 only as far as its ions' full charges lead. Unpaired electrons are tried where one of those states has a level for them. A listed state needn't be the defect's stable one anywhere in the gap, and at a high charge may include carriers that the host traps beside it. The supercell has 48 atoms, and its images lie 10.8 Å apart. There, at one mean-value k-point, away from Γ, VASP relaxed 81 defect structures with PBEsol, and then, with r²SCAN, each defect's best at each charge that it held. A relaxation stops, often at its first step in the second functional, once it is predicted to gain under 4 meV more in the first or 8 meV in the second, and that gain is counted. One that runs out of steps may have up to 50 meV left. The size correction (after Kumagai and Oba) uses a static permittivity of 10.0 to 10.1 by axis.", "A limit is the Fermi level at which the first of these native defects costs nothing, and says nothing of whether a dopant dissolves or is shallow.", "The remaining notes are on the crystal's structure and ground state.", "r²SCAN puts Cu's and Ag's filled d levels too high, so such a compound's gap is typically 0.6 to 1.1 eV too narrow, and can close."], "caution": "The crystal's structure or ground state is in some doubt; see the notes after the results.", "values": {"host_band_gap_eV": 1.84, "p_type_limit_above_valence_band_eV": 0.37, "n_type_limit_below_conduction_band_eV": 0.42, "growth_for_these_limits": "the best for each doping"}, "structure": {"cell": {"a": 5.823, "c": 11.212}, "sites": [["Ag", "2a", 0, 0, 0], ["Zn", "4d", 0, 0.5, 0.25], ["Ga", "2b", 0, 0, 0.5], ["Se", "8i", 0.2346, 0.2346, 0.3707]], "relaxed_in": "r²SCAN", "starting_structure": "a calculated one from the Materials Project"}, "ground_state": {"method": "r²SCAN", "program": "our DFT code", "energy_above_hull_meV_per_atom": 9, "magnetic_order": "none"}, "notes_on_the_results": {"notes": ["Aligned by the mean electrostatic potential, HSE06's valence-band top lies 0.36 eV below r²SCAN's, and its conduction-band bottom 0.22 eV above r²SCAN's, whose gap is 1.25 eV with the supercell's settings. The chemical potentials are bounded by the crystal's competing phases, calculated in our DFT code with r²SCAN at 0 K. Any lower form of its own formula is ignored. These energies put the crystal 9 meV per atom above its competing phases of other formulas, which is within the functional's error, so it is taken as level with them, which narrows the chemical potentials' range or fixes them.", "p-type limit: 0.37 eV, counted from the valence-band top into the gap. With the Fermi level there, Zn on Ag (+) costs nothing. This is with chemical potentials, counted from the elements at 0 K, of −0.20 eV for Ag, −1.67 eV for Zn, −1.90 eV for Ga and −0.03 eV for Se, in equilibrium with solid ZnSe from the Materials Project, solid AgGaSe₂ from the Materials Project, solid AgSe₂ (structure by analogy) and solid Ag₉GaSe₆ from the Materials Project. The limit depends on how stable solid AgSe₂ really is, for which only a predicted structure was used.", "In that growth, with the Fermi level at the valence-band top, the formation energies, in the order in which the donors would pin it, are −0.37 eV for Zn on Ag (+), −0.33 eV for Ga on Zn (+), −0.10 eV for Ga on Ag (2+), 0.96 eV for interstitial Zn (2+), 0.57 eV for interstitial Ag (+), 1.78 eV for Se on Ag (3+), 1.82 eV for interstitial Ga (3+), 1.27 eV for Se on Zn (2+), 1.32 eV for the Se vacancy (2+), 1.32 eV for Se on Ag (2+, spin 1/2), 2.51 eV for Ag on Se (3+), 1.07 eV for Se on Ag (+), 1.08 eV for Se on Ga (+), 3.32 eV for Ga on Se (3+), 2.42 eV for interstitial Ga (2+, spin 1/2), 1.21 eV for Se on Zn (+, spin 1/2), 2.56 eV for Ag on Se (2+, spin 1/2), 1.36 eV for Ga on Ag (+, spin 1/2), 3.34 eV for Zn on Se (2+), 3.80 eV for Ga on Se (2+, spin 1/2), 2.16 eV for Ag on Se (+), 2.79 eV for the Se vacancy (+, spin 1/2), 3.16 eV for interstitial Ga (+), 4.11 eV for Zn on Se (+, spin 1/2) and 4.13 eV for Ga on Se (+). Where a defect costs more at a greater charge, by these energies it never takes that charge with the Fermi level in the gap. Zn on Ag (+) has 4 Se at 2.49 Å, where Ag had 4 Se at 2.62 Å.", "n-type limit: 0.42 eV, counted from the conduction-band bottom into the gap. With the Fermi level there, the Ag vacancy (−) and Ag on Zn (−) cost nothing. This is with chemical potentials, counted from the elements at 0 K, of 0.00 eV for Ag, −1.17 eV for Zn, −1.10 eV for Ga and −0.53 eV for Se, in equilibrium with elemental Ag, solid ZnSe from the Materials Project and solid AgGaSe₂ from the Materials Project.", "In that growth, with the Fermi level at the conduction-band bottom, the formation energies, in the order in which the acceptors would pin it, are −0.42 eV for the Ag vacancy (−), −0.42 eV for Ag on Zn (−), −0.39 eV for Zn on Ga (−), −0.42 eV for the Zn vacancy (2−), 0.19 eV for Ag on Ga (2−), 0.76 eV for the Ga vacancy (3−), 1.02 eV for the Ga vacancy (2−, spin 1/2), 0.68 eV for Ag on Ga (−, spin 1/2), 0.93 eV for the Zn vacancy (−, spin 1/2), 2.49 eV for the Se vacancy (2−), 4.81 eV for Ag on Se (3−), 3.60 eV for interstitial Se (2−), 1.83 eV for Ga on Zn (−), 3.73 eV for Ag on Se (2−, spin 1/2), 5.71 eV for Ga on Se (3−), 7.79 eV for Zn on Se (4−), 6.20 eV for Zn on Se (3−, spin 1/2), 4.15 eV for Ga on Se (2−, spin 1/2), 4.65 eV for Zn on Se (2−), 2.33 eV for the Se vacancy (−, spin 1/2), 2.86 eV for Ag on Se (−), 3.45 eV for interstitial Se (−, spin 1/2), 3.58 eV for Ga on Se (−) and 4.20 eV for Zn on Se (−, spin 1/2). Where a defect costs more at a greater charge, by these energies it never takes that charge with the Fermi level in the gap. Around the Ag vacancy (−), its 4 nearest Se (at first 2.62 Å away) move about 0.2 Å inwards.", "Se on Zn (4+), Se on Zn (3+), Se on Ga (3+), Se on Ga (2+), Zn on Se (4+), Zn on Se (3+), Ga on Se (5+) and Ga on Se (4+) are left out, since each doesn't hold that charge here, and takes electrons from the valence band or from distant atoms. Whether a defect holds a charge was tested only in PBEsol or r²SCAN, so a state that is left out might be held with the Fermi level between r²SCAN's band edge and HSE06's. A hole or an electron in a wide orbital that is made of a band's own states is taken to move with that band's edge from r²SCAN to HSE06. The formation energies above include that change, which is 0.36 eV for the Zn vacancy (−, spin 1/2), 0.45 eV for Zn on Se (4−), 0.22 eV for Zn on Se (3−, spin 1/2) and 0.45 eV for Ga on Se (3−).", "The remaining notes are on the crystal's structure and ground state.", "Learned potentials relaxed some other structures of this formula and put them higher, and DFT didn't calculate them, so one may still be lower."]}, "run_times": {"this_property": ["Our DFT code, r²SCAN single point (8 atoms, 75 k-points): 5 s on 4 vCPUs (Intel Xeon 6975P-C).", "Our DFT code, HSE06 single point (8 atoms, 75 k-points): 35 s on 16 vCPUs (AMD EPYC).", "Our DFT code, r²SCAN single point with band energies (8 atoms, 5×5×5 k-mesh, bands at 4 k-points): 9 s on 4 vCPUs (AMD EPYC).", "Our DFT code, r²SCAN DFPT Γ-point phonons, permittivity and Born charges with their ground state (8 atoms, 147 k-points, 8×8×8 k-mesh for the density and further k-points of its own for the field's response): 74 s on 16 vCPUs (AMD EPYC).", "pydefect, finite-size charge corrections, 131 runs: 1 to 3 s each on 4 vCPUs, summing to 4.7 min.", "Its runs, timed or not, include those on the perfect crystal, and any on an element, but not those behind its hull of competing phases."]}}